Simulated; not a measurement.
{"material": "Au₈Al₃ with Zn on 10 of 32 Au sites", "family": "alloyed compounds of solder joints and wire bonds", "design": {"compound": "Au8Al3", "pad_additive": "Zn", "pad_percent": 30, "solder_additive": "none", "solder_percent": 50}, "formula": "Au11Zn5Al6", "started_from": "a structure of the plain compound from a list of calculated crystals, which a learned potential may have relaxed", "space_group_of_that_start": "R-3c", "method": "r²SCAN, at 0 K, with the cell and atoms relaxed and without spin–orbit coupling", "check_against_measurements": {"summary": "For plain compounds the change of volume passed its check against diffraction, where differences between two missed by 1.6 percentage points (root mean square, 106 crystals), or 2.1 for those of Fe and Co (19). So did an additive's effect on it in alloys without Fe or Co, missing by 0.8 in 10 series. The heat was compared with calorimetry on 52 crystals, and on 11 additions, whose effects it missed by 3.7 kJ for each mole of atoms, against a bar of 2.5, and the energy above rivals is unchecked.", "properties": {"change of volume": {"bar": "missed, with an error in an additive's effect of 1.01 percentage points in alloys with Fe or Co, the only ones that missed, against a bar of 1 and 1.7 for predicting no change", "least_change_taken_as_resolved": "2.2 percentage points"}, "heat of reaction": {"bar": "missed, with an error in a change of 11 kJ for each mole of atoms, against a bar of 8 and 27 for predicting no change", "least_change_taken_as_resolved": "11.1 kJ/mol of atoms"}}}, "warnings": "The compound is in the lowest of the ordered structures that were tried, which isn't always the one that is known, and it may form only when hot or under pressure. Most measured compounds of Cu, Ni, Fe and Co give out more heat than is calculated, so a positive heat needn't mean that one doesn't form. The rivals are the elements and a list of binary compounds, calculated in the same way, with no solid solutions or ternary compounds. Phonons aren't tested.", "volume_change_on_forming_from_the_solid_elements_percent": 2.72, "heat_of_formation_kJ_per_mole_of_atoms": -25.19, "energy_above_its_rivals_kJ_per_mole_of_atoms": 5.78, "rivals_lowest_mixture_by_shares_of_the_atoms": {"AuAl": 0.545, "AuZn": 0.455}, "largest_move_of_an_atom_on_relaxing_angstrom": 1.11, "largest_strain_of_the_cells_shape_percent": 11.9, "passes_the_test_of_stability": false, "test_of_stability": "On relaxing, no atom moves by over 0.6 Å and the cell's shape strains by at most 12%. The crystal also lies at most 5 kJ for each mole of atoms above its rivals, or, if the compound without additives already lies above its own rivals, at most 5 kJ more than that.", "volume_cubic_angstrom_per_atom": 16.834, "density_g_per_cm3": 11.906, "structure_before_relaxing": {"cell_angstrom": [[7.727, 0.0, 0.0], [3.8635, 6.6918, 0.0], [3.8635, 2.2306, 14.0855]], "symbols": ["Al", "Al", "Al", "Al", "Al", "Al", "Al", "Al", "Al", "Al", "Al", "Al", "Au", "Au", "Au", "Au", "Au", "Au", "Au", "Au", "Au", "Au", "Au", "Au", "Au", "Au", "Au", "Au", "Au", "Au", "Au", "Zn", "Au", "Zn", "Zn", "Zn", "Au", "Zn", "Zn", "Zn", "Zn", "Zn", "Au", "Zn"], "fractional_positions": [[0.5, 0.5, 0.5], [0.0, -0.0, 0.0], [0.65627, 0.65627, 0.0312], [0.84373, 0.84373, 0.4688], [0.34373, 0.34373, 0.9688], [0.15627, 0.15627, 0.5312], [0.25, 0.93373, 0.25], [0.93373, 0.56627, 0.25], [0.56627, 0.25, 0.25], [0.75, 0.06627, 0.75], [0.06627, 0.43373, 0.75], [0.43373, 0.75, 0.75], [0.71751, 0.71751, 0.84747], [0.78249, 0.78249, 0.65253], [0.28249, 0.28249, 0.15253], [0.21751, 0.21751, 0.34747], [0.43714, 0.43714, 0.68857], [0.06286, 0.06286, 0.81143], [0.56286, 0.56286, 0.31143], [0.93714, 0.93714, 0.18857], [0.5038, 0.79609, 0.55118], [0.79609, 0.14893, 0.55118], [0.14893, 0.5038, 0.55118], [0.9962, 0.35107, 0.94882], [0.35107, 0.70391, 0.94882], [0.70391, 0.9962, 0.94882], [0.49621, 0.20391, 0.44882], [0.20391, 0.85107, 0.44882], [0.85107, 0.4962, 0.44882], [0.00379, 0.64893, 0.05118], [0.64893, 0.29609, 0.05118], [0.29609, 0.00379, 0.05118], [0.85277, 0.37499, 0.65713], [0.37499, 0.1151, 0.65713], [0.1151, 0.85277, 0.65713], [0.64723, 0.3849, 0.84287], [0.3849, 0.12501, 0.84287], [0.12501, 0.64723, 0.84287], [0.14723, 0.62501, 0.34287], [0.62501, 0.8849, 0.34287], [0.8849, 0.14723, 0.34287], [0.35277, 0.6151, 0.15713], [0.6151, 0.87499, 0.15713], [0.87499, 0.35277, 0.15713]]}, "structure_after_relaxing": {"cell_angstrom": [[7.4401, 0.1325, -0.0514], [3.8478, 6.8114, -0.6129], [3.6419, 1.0697, 14.6524]], "symbols": ["Al", "Al", "Al", "Al", "Al", "Al", "Al", "Al", "Al", "Al", "Al", "Al", "Au", "Au", "Au", "Au", "Au", "Au", "Au", "Au", "Au", "Au", "Au", "Au", "Au", "Au", "Au", "Au", "Au", "Au", "Au", "Zn", "Au", "Zn", "Zn", "Zn", "Au", "Zn", "Zn", "Zn", "Zn", "Zn", "Au", "Zn"], "fractional_positions": [[0.52659, 0.47971, 0.51596], [0.02406, 0.01901, -0.0437], [0.67295, 0.61339, 0.04662], [0.8741, 0.79879, 0.4844], [0.32819, 0.38549, 0.98975], [0.16094, 0.15842, 0.52657], [0.26749, 0.90128, 0.25058], [0.93712, 0.56097, 0.23067], [0.56083, 0.21638, 0.25223], [0.71403, 0.13275, 0.72801], [0.01596, 0.46114, 0.75948], [0.42604, 0.78465, 0.74881], [0.68205, 0.73603, 0.86236], [0.77358, 0.80562, 0.66483], [0.27851, 0.25027, 0.15902], [0.23033, 0.17765, 0.35147], [0.37806, 0.48704, 0.72186], [0.04466, 0.10767, 0.77739], [0.57182, 0.53474, 0.2869], [0.94255, 0.89792, 0.22604], [0.48977, 0.81655, 0.55743], [0.83472, 0.11691, 0.5434], [0.17516, 0.4657, 0.57862], [1.03497, 0.30308, 1.01191], [0.34613, 0.70075, 0.98747], [0.68084, 1.09824, 0.90671], [0.53134, 0.15352, 0.45174], [0.23845, 0.81378, 0.43016], [0.84447, 0.53653, 0.41082], [-0.03526, 0.70931, -0.01549], [0.6552, 0.28178, 0.06991], [0.413, -0.00887, 0.01742], [0.80556, 0.41574, 0.6417], [0.39604, 0.12812, 0.65749], [0.13565, 0.81768, 0.62747], [0.62655, 0.44251, 0.84015], [0.32677, 0.17868, 0.83749], [0.02754, 0.77712, 0.81019], [0.23552, 0.50372, 0.38464], [0.60885, 0.86755, 0.34352], [0.85955, 0.19181, 0.36137], [0.30788, 0.58405, 0.16662], [0.63332, 0.85543, 0.15863], [0.91822, 0.24124, 0.18134]]}, "additives_sites": "One ordered arrangement, the lowest that the learned potential PET-MAD found on relaxing candidates. It also gave the starting volume.", "unused_percentage": "Where the design's additive is \"none\", nothing is added, and the percentage beside it has no effect.", "run_times": ["search of arrangements with the learned potential PET-MAD (44 atoms): 1,221 s on 16 vCPUs (AMD EPYC).", "r²SCAN relaxation of the cell (44 atoms): 4,802 s on 16 vCPUs (Intel Xeon).", "r²SCAN relaxation of the cell, 2 runs (44 atoms): 4,683 to 4,819 s each on 60 vCPUs (Intel Xeon).", "r²SCAN bands in the DFT code (44 atoms): 247 s on 60 vCPUs (Intel Xeon)."]}